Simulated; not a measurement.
{"formula": "KErSnI6", "space_group": "P312", "property": "refractive index and optical absorption", "method": {"name": "r²SCAN+rVV10 by independent particles, moved to HSE06's gap, without excitons, local fields, phonons or spin–orbit coupling", "program": "our DFT code", "known_error": "We have no test with 4f electrons held in the core, and in our tests on 54 other crystals with direct gaps over 1.2 eV, it missed the refractive index measured below the gap by 3% on average."}, "notes": ["The 4f electrons of Er are held in the core, so every transition from or to them is missing, and the real crystal can absorb light below these onsets.", "The onsets share the error of HSE06's gap. In our tests on six semiconductors with 4f electrons in the core, HSE06's gap was narrower than the measured one, mostly an edge of absorption, by 0.35 eV on average and by up to 0.6.", "Coordinates of k are in the reciprocal axes of the conventional cell.", "The remaining notes are on the crystal's structure and ground state.", "Er is calculated as trivalent, with its 4f electrons held in the core, so their moment and levels are left out. Its PAW file is pslibrary's, regenerated with an added f projector that was set by agreement with VASP.", "The gap in r²SCAN+rVV10 is usually too narrow, but the 4f levels that are left out, above all Pr's and Tb's, can really lie inside a wide gap, and make the real one narrower still.", "With spin–orbit coupling a gap in r²SCAN+rVV10 is usually too narrow, so it needn't be nearer the real one than the gap without.", "The ground state's values with spin–orbit coupling are our DFT code's without it, plus the changes that VASP finds in r²SCAN, since our DFT code can't add it with our PAW files that hold 4f electrons in the core."], "caution": "Some of these results are doubtful; see the notes after them.", "structure": {"cell": {"a": 7.91, "c": 7.309}, "sites": [["K", "1a", 0, 0, 0], ["Er", "1d", "1/3", "2/3", 0.5], ["Sn", "1f", "2/3", "1/3", 0.5], ["I", "6l", 0.0155, 0.3712, 0.2598]], "relaxed_in": "r²SCAN+rVV10", "starting_structure": "a calculated one from the Alexandria database"}, "values": {"refractive_index_at_long_wavelengths": 2.13, "electronic_permittivity": 4.54, "refractive_index_at_589_nm": 2.26, "refractive_index_at_589_nm_by_polarisation": {"across c": 2.3, "along c": 2.19}, "birefringence_at_long_wavelengths": 0.07, "birefringence_at_589_nm": 0.103, "abbe_number": 11, "onset_of_direct_absorption_at_1_per_μm_eV": 3.63, "onset_above_band_gap_eV": 0.0, "onset_of_direct_absorption_at_10_per_μm_eV": 3.67, "direct_absorption_at_589_nm_per_μm": 0, "efficiency_of_an_ideal_solar_cell_0.5_μm_thick_by_direct_absorption_percent": 0.8}, "ground_state": {"method": "r²SCAN+rVV10", "program": "our DFT code", "energy_above_hull_meV_per_atom": 19, "magnetic_order_without_4f_moments": "none"}, "notes_on_the_results": {"notes": ["Every transition is moved up by 0.44 eV, which makes the least direct gap 3.63 eV, as in HSE06. That is also its band gap.", "The transition across r²SCAN+rVV10's least direct gap, at a point near k = (0.67, −0.33, 0.22), is allowed: its Kane energy 2|p|²/m is 2.01 eV, as a mean over polarisations (3.0 across c and 0.00 along c).", "The polarisations' onsets lie close together: their spread, from where one reaches 1 per μm to where all do, is 0.06 eV.", "Up to 11 eV, the mean ε₂, smoothed by 0.1 eV, has peaks of 9.2 at 3.9 eV, 7.3 at 5.3 eV and 4.5 at 6.8 eV.", "Spin–orbit coupling, which is left out, narrows the least direct gap by an estimated 0.28 eV, and may move the onsets by as much.", "The remaining notes are on the crystal's structure and ground state.", "The ground state's band edges weren't searched for again with spin–orbit coupling, so its gap with that may be too wide."]}, "run_times": {"this_property": ["Our DFT code, HSE06 single point with band energies (9 atoms, 3×3×3 k-mesh, bands at 5 k-points): 2.5 min on 16 vCPUs (Intel Xeon).", "Our DFT code, r²SCAN+rVV10 single point with independent-particle optics (9 atoms, 4×4×4 k-mesh, 139 bands, k·p interpolation between the k-points): 1.9 min on 4 vCPUs (Intel Xeon).", "Our DFT code, r²SCAN+rVV10 single point with independent-particle optics (9 atoms, 4×4×4 k-mesh, 1 k-point for the optics, 31 empty bands): 74 s on 4 vCPUs (Intel Xeon).", "Together these used 54 vCPU-minutes."]}}